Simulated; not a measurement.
{"series": "Capture at the levels of Y_Sn in rutile SnO₂", "what_changes": "the charge", "about": "These values are gathered from the members' own records, and the series may have further members that aren't given here. A pair of members is compared in the methods that have both. The methods disagree on it if two put it in opposite orders, each by more than any stated margin, and it's otherwise too close to tell if one is within that margin. Signs are counted likewise. A percentage is null where the mean size is within the margin. Agreement between methods doesn't show that they're right.", "quantities": [{"quantity": "the level above the valence band, in eV", "methods_and_checks": ["DFT, in supercells of 120 to 224 sites, with the screened hybrid HSE06, r²SCAN with 1/ε∞ of exact exchange (DD-r²SCAN), the middle-range hybrid HISS and plain r²SCAN. Each has its own band edges and its own curves, along the line between the two charges' minima. A small v is a vacancy. HSE06's levels passed their lab check, missing 55 measured ones, mostly in Si, Ge and GaN, by 0.13 eV on average (10% of the gap), while HISS's and r²SCAN's failed it. HSE06's differences within a host missed by 0.14 eV, nearly their own mean size, its only three in oxides were about 0.4 eV too shallow, and no gate oxide or silicon nitride was checked."], "members": [{"member": "(+1/0)", "note": "Its own record has further notes.", "HSE06": 0.31, "DD-r²SCAN": 0.96, "HISS": 0.95}, {"member": "(0/-1)", "HSE06": 0.54, "DD-r²SCAN": 1.19, "HISS": 1.18}], "agreement": {"margin": 0.03, "all methods": {"on_each_member's_sign": {"agree": 2, "disagree": 0}, "on_each_pair's_order": {"disagree": 0}}, "DD-r²SCAN against HSE06": {"on_each_member's_sign": {"agree": 2, "disagree": 0}, "on_each_pair's_order": {"disagree": 0}, "mean_difference": 0.65, "mean_absolute_difference_as_percent_of_the_mean_size": 152.9, "mean_absolute_difference_in_changes_between_members_as_percent_of_their_mean_size": 0.0}, "HISS against HSE06": {"on_each_member's_sign": {"agree": 2, "disagree": 0}, "on_each_pair's_order": {"disagree": 0}, "mean_difference": 0.64, "mean_absolute_difference_as_percent_of_the_mean_size": 150.6, "mean_absolute_difference_in_changes_between_members_as_percent_of_their_mean_size": 0.0}}}, {"quantity": "the mean of the two charges' relaxation energies, in eV", "methods_and_checks": ["DFT, in supercells of 120 to 224 sites, with the screened hybrid HSE06, r²SCAN with 1/ε∞ of exact exchange (DD-r²SCAN), the middle-range hybrid HISS and plain r²SCAN. Each has its own band edges and its own curves, along the line between the two charges' minima. A small v is a vacancy. These missed their lab check: 20 in HSE06, mostly in GaN, were too large by 0.17 eV on average (53% of their mean), as an offset and not a factor, though changes within a host were good to 28%."], "members": [{"member": "(+1/0)", "note": "Its own record has further notes. HSE06's and DD-r²SCAN's rest on an extended curve.", "HSE06": 1.2, "DD-r²SCAN": 1.34, "HISS": 1.43}, {"member": "(0/-1)", "note": "HSE06's, DD-r²SCAN's and HISS's rest on an extended curve.", "HSE06": 1.16, "DD-r²SCAN": 1.3, "HISS": 1.41}], "agreement": {"margin": 0.03, "all methods": {"on_each_member's_sign": {"agree": 2, "disagree": 0}, "on_each_pair's_order": {"agree": 0, "disagree": 0}}, "DD-r²SCAN against HSE06": {"on_each_member's_sign": {"agree": 2, "disagree": 0}, "on_each_pair's_order": {"disagree": 0}, "mean_difference": 0.14, "mean_absolute_difference_as_percent_of_the_mean_size": 11.9, "mean_absolute_difference_in_changes_between_members_as_percent_of_their_mean_size": 0.0}, "HISS against HSE06": {"on_each_member's_sign": {"agree": 2, "disagree": 0}, "on_each_pair's_order": {"agree": 0, "disagree": 0}, "mean_difference": 0.24, "mean_absolute_difference_as_percent_of_the_mean_size": 20.3, "mean_absolute_difference_in_changes_between_members_as_percent_of_their_mean_size": 50.0}}}, {"quantity": "the classical barrier to capturing an electron, in eV, where the level is in the gap and the curves give one under 2.5", "methods_and_checks": ["DFT, in supercells of 120 to 224 sites, with the screened hybrid HSE06, r²SCAN with 1/ε∞ of exact exchange (DD-r²SCAN), the middle-range hybrid HISS and plain r²SCAN. Each has its own band edges and its own curves, along the line between the two charges' minima. A small v is a vacancy. These missed their lab check: half of 16 in HSE06 were 0.12 to 2.3 eV where the measured activation energy is under 0.09, so a high one doesn't show that the real capture is slow."], "members": [{"member": "(+1/0)", "note": "Its own record has further notes. HSE06's and DD-r²SCAN's rest on an extended curve."}, {"member": "(0/-1)"}]}, {"quantity": "the classical barrier to capturing a hole, in eV, where the level is in the gap and the curves give one under 2.5", "methods_and_checks": ["DFT, in supercells of 120 to 224 sites, with the screened hybrid HSE06, r²SCAN with 1/ε∞ of exact exchange (DD-r²SCAN), the middle-range hybrid HISS and plain r²SCAN. Each has its own band edges and its own curves, along the line between the two charges' minima. A small v is a vacancy. These missed their lab check: half of 16 in HSE06 were 0.12 to 2.3 eV where the measured activation energy is under 0.09, so a high one doesn't show that the real capture is slow."], "members": [{"member": "(+1/0)", "note": "Its own record has further notes. HSE06's and DD-r²SCAN's rest on an extended curve.", "DD-r²SCAN": 0.02, "HISS": 0.04}, {"member": "(0/-1)", "note": "HSE06's, DD-r²SCAN's and HISS's rest on an extended curve.", "HSE06": 0.07, "DD-r²SCAN": 0.0, "HISS": 0.01}]}]}